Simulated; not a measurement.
{"formula": "AgCuGeF6", "space_group": "P-31c", "property": "electronic permittivity and Born charges", "method": {"name": "HSE06 perturbation theory, with the ions held, on the structure from r²SCAN", "program": "dft", "known_error": "In our tests of HSE06 on 19 crystals without moments, the electronic permittivity was typically 2% from the measured one, and at worst 35% too low."}, "notes": ["HSE06, or a U, can also open a gap in a crystal that is really a metal, and an insulator's response then doesn't apply to it.", "The indices and the reflectance, at normal incidence, hold well below the gap and above the vibrations, and the polarisability is by Clausius and Mossotti's relation. A single permittivity is a mean over directions, and the single index and the reflectance follow from the mean electronic permittivity. The principal indices are listed lowest first, and the birefringence is their spread.", "Tensors have x along a and y in the plane of a and b, and a Born tensor is that of the atom at its site's listed position, with a row for each direction of the field.", "The structure's stability wasn't tested in HSE06.", "The remaining notes are on the crystal's structure and ground state.", "r²SCAN puts Cu's and Ag's filled d levels too high, so such a compound's gap is typically 1 to 2 eV too narrow, and can close."], "caution": "Some of these results are doubtful; see the notes after them.", "values": {"electronic_permittivity": 2.29, "refractive_index": 1.51, "principal_refractive_indices": [1.491, 1.526, 1.526], "birefringence": 0.035, "reflectance_below_the_gap": 0.042, "electronic_polarisability_Å3_per_formula_unit": 8.96, "electronic_permittivity_tensor": [[2.33, 0, 0], [0, 2.33, 0], [0, 0, 2.22]], "born_charges_e": [{"site": "Ag", "mean": 1.4, "tensor": [[1.39, -0.02, 0], [0.02, 1.39, 0], [0, 0, 1.42]]}, {"site": "Cu", "mean": 1.26, "tensor": [[1.43, 0, 0], [0, 1.43, 0], [0, 0, 0.93]]}, {"site": "Ge", "mean": 3.67, "tensor": [[3.83, 0, 0], [0, 3.83, 0], [0, 0, 3.34]]}, {"site": "F", "mean": -1.05, "tensor": [[-1.05, -0.18, 0.01], [-0.2, -1.17, -0.37], [0.03, -0.36, -0.95]]}]}, "structure": {"cell": {"a": 5.477, "c": 9.593}, "sites": [["Ag", "2b", 0, 0, 0], ["Cu", "2c", "1/3", "2/3", 0.25], ["Ge", "2d", "2/3", "1/3", 0.25], ["F", "12i", 0.0566, 0.3994, 0.6431]], "relaxed_in": "r²SCAN", "starting_structure": "a calculated one from the Alexandria database"}, "ground_state": {"method": "r²SCAN", "program": "dft", "energy_above_hull_meV_per_atom": 99, "magnetic_order": "none"}, "notes_on_the_results": {"notes": ["The crystal has no gap in r²SCAN, and a separate run found one of 1.90 eV in HSE06.", "Where the gap without exact exchange is narrow or closed, as it is here, HSE06's electronic permittivity can be far off."]}, "run_times": {"this_property": ["HSE06 single point (18 atoms, 48 k-points): 57 s on 16 vCPUs (Intel Xeon).", "HSE06 DFPT permittivity and Born charges with their ground state (18 atoms, 48 k-points, further k-points of its own for the field's response): 2.8 min on 32 vCPUs (Intel Xeon).", "Together these used 1.7 vCPU-hours."]}}